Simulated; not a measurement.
{"formula": "CaPdZnSn2", "space_group": "I-4m2", "property": "Mössbauer parameters", "of": {"nucleus": "119Sn"}, "method": {"name": "r²SCAN", "program": "dft", "known_error": "In our tests its isomer shifts missed 27 measured ones by 0.12 mm/s on average, and its splittings were typically a quarter off, and too large for tin(II)."}, "notes": ["The parameters are for atoms at rest. Velocities are for the γ ray of 23.87 keV. The splitting has the sign of eQVzz, for the excited level's tabulated quadrupole moment Q of −132 mb (Stone, IAEA, INDC(NDS)-0833, 2021).", "The isomer shift is against CaSnO₃ or SnO₂, from the density at the nucleus by a straight line that is fitted to the measured shifts of 27 sites. How well it ranks similar crystals hasn't been tested.", "Spin–orbit coupling is left out, which can move the gradients at and beside Sn. In our tests it moved some heavy elements' by next to nothing, and Bi's in Bi₂Se₃ by over half."], "structure": {"cell": {"a": 4.445, "c": 11.523}, "sites": [["Ca", "2a", 0, 0, 0], ["Pd", "2c", 0, 0.5, 0.25], ["Zn", "2d", 0, 0.5, 0.75], ["Sn", "4e", 0, 0, 0.3779]], "relaxed_in": "r²SCAN", "starting_structure": "a guess, made by putting other elements into a known structure and scaling its cell"}, "values": {"sites": {"Sn": {"isomer_shift_mm_per_s": 1.8, "quadrupole_splitting_mm_per_s": -0.57, "Vzz_1e21_V_per_m2": 6.87, "asymmetry": 0.06, "Vzz_axis": "along c (towards a neighbouring Sn)"}}}, "ground_state": {"method": "r²SCAN", "program": "dft", "energy_above_hull_meV_per_atom": 82, "magnetic_order": "none"}, "notes_on_the_results": {"notes": ["By Löwdin's projections, Sn's valence shell holds 1.47 s and 3.28 p electrons, of which the p orbital along the axis of Vzz holds 0.95 electrons, and the two across it 1.16 each on average. These counts move charge from anions to cations, so they compare only between sites with like neighbours, and to about 0.03 electron. In our tests such counts followed large changes of a gradient, but not always those of about 10%. In a few test crystals an s electron was worth about +3.6 mm/s of shift, and a p electron −0.4."]}, "run_times": {"this_property": ["r²SCAN single point with electric field gradients (5 atoms, 3,888 k-points): 16 s on 16 vCPUs (AMD EPYC).", "r²SCAN single point with electric field gradients (5 atoms, 1,600 k-points): 22 s on 4 vCPUs (AMD EPYC).", "r²SCAN single point (5 atoms, 864 k-points): 27 s on 4 vCPUs (AMD EPYC).", "Together these used 7.5 vCPU-minutes."]}}